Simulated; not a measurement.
{"formula": "AgGaSnS4", "space_group": "I-4", "property": "Mössbauer parameters", "of": {"nucleus": "119Sn"}, "method": {"name": "r²SCAN+rVV10", "program": "dft", "known_error": "In our tests its isomer shifts missed 27 measured ones by 0.12 mm/s on average, and its splittings were typically a quarter off, and too large for tin(II)."}, "notes": ["The parameters are for atoms at rest. Velocities are for the γ ray of 23.87 keV. The splitting has the sign of eQVzz, for the excited level's tabulated quadrupole moment Q of −132 mb (Stone, IAEA, INDC(NDS)-0833, 2021).", "The isomer shift is against CaSnO₃ or SnO₂, from the density at the nucleus by a straight line that is fitted to the measured shifts of 27 sites. How well it ranks similar crystals hasn't been tested.", "Spin–orbit coupling is left out, which can move the gradients at and beside Sn. In our tests it moved some heavy elements' by next to nothing, and Bi's in Bi₂Se₃ by over half.", "The remaining notes are on the crystal's structure and ground state.", "r²SCAN+rVV10 puts Cu's and Ag's filled d levels too high, so such a compound's gap is typically 0.6 to 1.1 eV too narrow, and can close."], "values": {"sites": {"Sn": {"isomer_shift_mm_per_s": 1.39, "quadrupole_splitting_mm_per_s": 0.15, "Vzz_1e21_V_per_m2": -1.84, "asymmetry": 0, "Vzz_axis": "along c"}}}, "structure": {"cell": {"a": 5.702, "c": 10.171}, "sites": [["Ag", "2a", 0, 0, 0], ["Ga", "2c", 0, 0.5, 0.25], ["Sn", "2b", 0, 0, 0.5], ["S", "8g", 0.2381, 0.2434, 0.3591]], "relaxed_in": "r²SCAN+rVV10", "starting_structure": "a calculated one, made by putting other elements into a structure from the Materials Project or the Crystallography Open Database and relaxing it with the learned potential PET-OMat"}, "ground_state": {"method": "r²SCAN+rVV10", "program": "dft", "energy_above_hull_meV_per_atom": 37, "magnetic_order": "none"}, "notes_on_the_results": {"notes": ["By Löwdin's projections, Sn's valence shell holds 1.18 s and 1.94 p electrons, of which the p orbital along the axis of Vzz holds 0.65 electrons, and the two across it 0.64 each on average. These counts move charge from anions to cations, so they compare only between sites with like neighbours, and to about 0.03 electron. In our tests an imbalance of under 0.2 electron followed the gradient poorly. In a few test crystals an s electron was worth about +3.6 mm/s of shift, and a p electron −0.4."]}, "run_times": {"this_property": ["r²SCAN+rVV10 single point with electric field gradients (7 atoms, 245 k-points): 22 s on 4 vCPUs (AMD EPYC).", "r²SCAN+rVV10 single point (7 atoms, 245 k-points): 24 s on 4 vCPUs (AMD EPYC).", "Together these used 3.1 vCPU-minutes."]}}